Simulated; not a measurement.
{"formula": "KAlO2", "space_group": "Pbca", "property": "relaxed structure and formation energy", "method": {"name": "r²SCAN", "program": "dft", "known_error": "On oxides and halides in our tests, it missed measured formation enthalpies by 0.07 eV per atom and volumes by 1% on average. Its competing phases and elements may have used any of our builds. Put on one zero, their energies agreed within 0.13 meV per atom in nine of ten, but about one magnetic run in fifty ended in another state."}, "notes": ["A learned potential took the relaxation's first steps, and DFT finished it. No distortion of lower symmetry was looked for, except any that an order of spins or orbitals brings, so the crystal may be unstable against one.", "The hull is built from a list of measured and predicted phases of these elements, in the same method. Most of those were relaxed by a learned potential and then loosely by DFT, which in a few left the potential's cell as it was.", "A label such as K1 counts that element's sites, in the structure's order.", "The formation energy is relative to bcc K, fcc Al and O₂ molecules.", "The gap in r²SCAN is typically 20 to 30% too narrow, by our tests."], "structure": {"cell": {"a": 5.418, "b": 10.884, "c": 15.468}, "sites": [["K", "8c", 0.2018, 0.2386, 0.1851], ["K", "8c", 0.246, 0.0101, 0.562], ["Al", "8c", 0.2179, 0.2378, 0.4364], ["Al", "8c", 0.2437, 0.0076, 0.8115], ["O", "8c", 0.0508, 0.5162, 0.2216], ["O", "8c", 0.073, 0.7132, 0.0163], ["O", "8c", 0.1747, 0.5968, 0.3949], ["O", "8c", 0.1965, 0.1576, 0.8504]], "relaxed_in": "r²SCAN", "before_relaxation": {"source": "a measured one from the Crystallography Open Database", "space_group": "Pbca", "cell": {"a": 5.439, "b": 10.924, "c": 15.456}, "sites": [["K", "8c", 0.2084, 0.2408, 0.1863], ["K", "8c", 0.2466, 0.0067, 0.5611], ["Al", "8c", 0.2189, 0.2399, 0.4344], ["Al", "8c", 0.241, 0.0104, 0.8134], ["O", "8c", 0.0526, 0.5144, 0.2224], ["O", "8c", 0.0673, 0.7152, 0.0162], ["O", "8c", 0.1777, 0.5977, 0.3941], ["O", "8c", 0.2035, 0.1555, 0.8521]]}}, "values": {"formation_energy_eV_per_atom": -2.81, "energy_above_hull_meV_per_atom": 0, "cohesive_energy_eV_per_atom": 5.34, "band_gap_eV": 4.92, "gap_is_direct": true, "least_direct_gap_eV": 4.92, "density_g_per_cm3": 2.86, "volume_Å3_per_atom": 14.25, "magnetic_order": "none", "dimensions_of_bonding": 3, "is_polar": false, "nearest_neighbours_Å": {"Al–O": 1.76, "K–O": 2.68}, "neighbours": {"K1": "8 O at 2.79 to 3.18 Å [1 more O at 3.49 Å]", "K2": "7 O at 2.68 to 3.25 Å and 1 Al at 3.15 Å [1 more O at 3.37 Å]", "Al1 and Al2": "4 O at 1.76 Å [AlO₄ tetrahedron]", "O1, O2 and O4": "2 Al at 1.76 Å (140 to 148° apart) and 4 K at 2.70 to 3.25 Å", "O3": "2 Al at 1.76 Å (139° apart) and 3 K (1 at 2.68, 1 at 2.78 and 1 at 2.84 Å)"}, "shortest_distances_of_other_pairs_Å": {"K–K": 3.29, "Al–Al": 3.3}, "lowest_mixture_of_other_formulas": [{"formula": "K3AlO3", "space_group": "C2/m", "share_of_atoms": 0.547, "formation_energy_eV_per_atom": -2.172, "structure_is_from": "the Materials Project"}, {"formula": "KAl11O17", "space_group": "P6_3/mmc", "share_of_atoms": 0.453, "formation_energy_eV_per_atom": -3.251, "structure_is_from": "the Materials Project"}], "energy_above_that_mixture_meV_per_atom": -150}, "measured": ["Measured at 300 K: a = 5.439 Å, b = 10.924 Å and c = 15.456 Å (Voronin et al., Acta Crystallographica B, 2012; COD 2105200). The relaxed volume is 0.7% smaller. In the measured cell, the relaxed fractional coordinates put every atom within 0.06 Å of its measured place.", "Measured: formation enthalpy -2.956 eV/atom (298 K).", "Measured: formation enthalpy -1141 kJ/mol, or -2.956 eV/atom (298 K).", "Measured: formation enthalpy -1141 kJ/mol (298 K).", "Measured: volume 14.35 Å³/atom (diffraction).", "Measured: volume 14.35 Å³/atom (300 K, diffraction)."], "notes_on_the_results": {"notes": ["Through its 4 O, each Al shares corners with 4 Al (Al–O–Al 139 to 148°). That count leaves out K.", "Another structure of this formula, one built by analogy with a form of NaAlO₂, in space group Pna2_1, lies 6 meV per atom above the crystal.", "The relaxed crystal is itself among the listed phases, one from the Materials Project, and the Materials Project or the COD lists a sample in its space group.", "No moments survive from a start with parallel spins.", "The band gap is direct, at Γ."]}, "run_times": {"relaxation_and_ground_state": ["The learned potential PET-MAD, first guess at the structure, which DFT may not use (64 atoms): 16 s on 4 vCPUs (Intel Xeon).", "r²SCAN single point, 2 runs (64 atoms): 40 s (48 k-points) and 61 s (12 k-points, spin-polarised) on 4 vCPUs.", "r²SCAN relaxation (64 atoms, 12 k-points, 4 steps): 93 s on 4 vCPUs (Intel Xeon Platinum 8488C).", "r²SCAN single point with band energies, 2 runs (64 atoms, 12 k-points): 16 s (bands at 10 k-points) and 35 s (bands at 39 k-points) on 16 vCPUs (AMD EPYC).", "Together these used 28 vCPU-minutes."]}}